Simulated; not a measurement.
{"compound": "C6H14S2Te", "formula": "C6H14S2Te", "g_per_mol": 277.9, "smiles": "CC(C)S[Te]SC(C)C", "crystal": "The start is a measured structure (at 193 K, Holger Fleischer et al., 1999, doi:10.1021/ic990104e; COD 4322180). As it's used here, it's in P-1 and is made of molecules, with 2 C6H14S2Te in a primitive cell.", "method": "Plane-wave PAW DFT in VASP 6.6.1, at 520 eV, without spin–orbit coupling. rev-vdW-DF2 relaxed the crystal, with its cell and in its starting symmetry unless a mode at Γ proved clearly unstable, and the free molecule. r²SCAN-D4, r²SCAN+rVV10 and, in all but the dearest crystals, PBE0-D4 are single points on those structures. The compound is taken to stay this crystal and to evaporate whole: melting, other crystal forms, the loss of a ligand and decomposition weren't calculated, so a value doesn't show that it can be sublimed. Each molecule is in a cube that keeps it over 9 Å from its images, with a dipole correction. The crystal's k-mesh is 2×2×2 for its energies, in a primitive cell of 8.6×8.4×8.7 Å. PBE0's exact exchange is cut off at 7 Å in both phases. No larger or smaller molecule was tried in the vapour. Every method shares rev-vdW-DF2's harmonic vibrations. The crystal has no thermal expansion or disorder, which overstates the entropy of sublimation and the pressure. The gas is ideal, with one conformer and any mirror image. Above its melting point the real pressure is the liquid's, which is lower. The vibrations come from finite differences, of 0.007 Å in the gas and 0.007 Å in the crystal, in a cell of 184 atoms at one k-point, with Phonopy and no dipole–dipole correction. Imaginary modes count as real, and none as under 8 cm⁻¹. By our own approximation, each group that can turn has a weak further spring, so that its entropy tends to a free rotor's and doesn't grow without limit.", "known_errors": ["In a check against measurements, rev-vdW-DF2 met our marks for enthalpies and temperatures, but missed our mark for changes between like compounds. They're mostly halides, carbonyls, cyclopentadienyls and β-diketonates, with no amide or alkoxide. Some vibrations, single points and gases' shapes were redone after its first scores.", "On 69 measured crystals the enthalpy's mean error was 13% in rev-vdW-DF2, 13% in r²SCAN-D4, 19% in r²SCAN+rVV10 and 11% in PBE0-D4, with biases of +8%, +3%, +17% and +3%. Part of that is the measurements', as two of one compound differ by 13% on average, in the 39 that have several. In rev-vdW-DF2 the change between 92 like pairs was off by 14 kJ/mol (81% of its mean size), with the right sign in 40 of the 53 changes of 10 kJ/mol or more.", "On 29, the kelvins at which a measured pressure is reached were off by 8%, 12%, 8% and 12%, in that order of methods, and the pressures by a mean 1.0, 1.6, 1.0 and 1.7 powers of ten. For the 16 metal-organics, hypothetical packings included, log10 of the calculated pressure over the measured one averaged +1.2, +1.9, +0.1 and +2.4, and 9 M(acac)3's entropies of sublimation were 12 to 20% too high, which r²SCAN+rVV10's high enthalpies offset.", "Hypothetical packings were off by 24% in 25 enthalpies and 15% in 6 temperatures, in rev-vdW-DF2. The worst temperature, ZrBr4's, was off by -44%.", "A second DFT program, our DFT code, repeated 44 early crystals' static energies on the same structures. It differed by a mean 1.5% in r²SCAN+rVV10, but was always lower in rev-vdW-DF2: by 4 to 7% for compounds with carbon, and by up to 18% for halides.", "In small crystals, 680 eV (six tested) or finer grids (five) moved the static energies by 0.6% at most. Another 3 Å on the least vacuum and the mesh's least repeat (eleven) moved them by up to 0.3%, or 2% in SbI3. A larger cell for the vibrations moved six crystals' entropies by up to 1.6%, and their lowest optical modes by up to 7%, but in 39 whose first cell had forces of over 0.04 eV/Å it moved the entropy by up to 6%, and in 17 of those a low mode by 10 to 58%. ", "For a random 30 early molecules of over 35 atoms, a longer search of the gas's shapes, from another seed, gained at most 0.6 kJ/mol (0.3% of the static energy). "], "spin": {"net_unpaired_electrons": "0", "about": "No other spin of the crystal's own molecule was calculated."}, "sublimation": [{"change": "C6H14S2Te, crystal → C6H14S2Te, gas", "static_energy_kJ_per_mol": {"rev-vdW-DF2": 110.6, "r²SCAN-D4": 90.8, "r²SCAN+rVV10": 101.7, "PBE0-D4": 96.1, "range": "19.8 kJ/mol, 20% of their mean size"}, "enthalpy_at_298_K_kJ_per_mol": {"rev-vdW-DF2": 106.4, "r²SCAN-D4": 86.5, "r²SCAN+rVV10": 97.4, "PBE0-D4": 91.8, "range": "19.9 kJ/mol, 21% of their mean size"}, "entropy_at_298_K_and_1_bar_J_per_mol_K": 217, "zero_point_change_kJ_per_mol": -2.5}], "vapour_pressure_over_the_crystal": {"°C": [25, 75, 125, 175], "log10_Pa": {"r²SCAN-D4": [1.2, 3.3, 5.0, 6.2], "r²SCAN+rVV10": [-0.7, 1.7, 3.5, 4.9], "PBE0-D4": [0.2, 2.5, 4.3, 5.6]}, "K_at_which_it_is_133_Pa_(1_Torr)": {"rev-vdW-DF2": 392, "r²SCAN-D4": 318, "r²SCAN+rVV10": 359, "PBE0-D4": 338, "range": "74 K, 21% of their mean size"}}, "parts_of_the_first_static_energy_kJ_per_mol": {"parting_the_rigid_molecules_in_rev-vdW-DF2": 124.2, "their_relaxing_in_the_gas_in_rev-vdW-DF2": -13.5, "the_D4_term_of_r²SCAN-D4": 53.0, "the_D4_term_of_PBE0-D4": 95.9}, "in_rev-vdW-DF2": {"mean_bonds_Å": {"measured": {"Te–S": 2.394}, "relaxed_crystal": {"Te–S": 2.471}, "gas": {"Te–S": 2.401}}, "crystal": {"density_g_per_cm3": 1.873, "short_contacts_between_molecules_Å": {"Te···S": 3.17, "S···H": 2.72, "C···H": 2.73}, "lowest_optical_modes_at_Γ_cm-1": "46 50 51 62 64 67 70 77 79 83 91 94", "space_group": "P-1", "hall_symbol": "-P 1", "cell_Å_and_degrees": [8.391, 8.565, 8.748, 64.508, 85.041, 61.429], "fractional_sites": "Te 0.2541 0.0068 0.9699; S 0.0640 0.9766 0.7954; S 0.4951 0.9872 0.7837; C 0.0639 0.6872 0.7439; C 0.2265 0.5697 0.0344; C 0.2456 0.3391 0.5091; C 0.5815 0.2416 0.5257; C 0.1853 0.7097 0.8444; C 0.4221 0.2474 0.6259; H 0.0396 0.7840 0.6053; H 0.1295 0.5318 0.7641; H 0.9296 0.7235 0.7894; H 0.3125 0.5888 0.1055; H 0.3017 0.4148 0.0524; H 0.0991 0.5932 0.0907; H 0.1336 0.3336 0.5826; H 0.2667 0.2608 0.4307; H 0.2026 0.4962 0.4221; H 0.7066 0.1871 0.6082; H 0.5420 0.3930 0.4256; H 0.6132 0.1457 0.4618; H 0.3150 0.6840 0.7920; H 0.4022 0.3285 0.7018"}, "gas": {"C6H14S2Te": {"search": "The learned potential OrbMol-v2 relaxed 32 shaken starts, with any groups turned, and no other isomer tried. DFT relaxed the shape that it has in the crystal's start, and the potential's lowest. The second ended lower, by 1.6 kJ/mol.", "dipole_D": 0.4, "symmetry_within_0.3_Å": {"symmetry_number": 2, "is_chiral": true}, "lowest_modes_cm-1": "34 42 54 74 104 131 132 237 237 259 259 310", "structure_Å": "Te 0.012 -0.611 -0.615; S 0.491 -0.865 1.724; S -0.508 1.720 -0.863; C -1.785 -2.477 2.087; C -2.090 0.020 2.397; C 1.792 2.141 -2.426; C 2.040 2.439 0.079; C -1.147 -1.168 2.536; C 1.119 2.567 -1.127; H -2.707 -2.666 2.661; H -2.059 -2.424 1.021; H -1.103 -3.328 2.228; H -1.621 0.953 2.740; H -3.005 -0.154 2.987; H -2.386 0.155 1.345; H 1.124 2.275 -3.289; H 2.086 1.080 -2.375; H 2.705 2.735 -2.592; H 1.545 2.765 1.004; H 2.946 3.048 -0.073; H 2.355 1.391 0.213; H -0.823 -1.260 3.589; H 0.775 3.614 -1.218"}}}, "run_times": ["r²SCAN single point on a molecule, to choose its spin, in VASP (23 atoms): 41 s on 16 vCPUs (AMD EPYC).", "rev-vdW-DF2 relaxation of a crystal and its cell in VASP (46 atoms): 177 s on 16 vCPUs (Intel Xeon).", "rev-vdW-DF2 force constants of a crystal by finite differences in VASP, 3 runs (184 atoms): 2,761 to 4,298 s each on 16 vCPUs (AMD EPYC).", "phonons and free energies from the force constants, in Phonopy (46 atoms): 4 s on 4 vCPUs (Intel Xeon).", "single points on a crystal, up to r²SCAN+rVV10, in VASP (46 atoms): 140 s on 16 vCPUs (AMD EPYC).", "single points on a crystal, up to PBE0, in VASP (46 atoms): 501 s on 16 vCPUs (AMD EPYC).", "rev-vdW-DF2 single point on a molecule in its crystal's shape, in VASP (23 atoms): 76 s on 16 vCPUs (Intel Xeon).", "a search of a molecule's shapes, with the learned potential OrbMol-v2 (23 atoms): 32 s on 8 vCPUs (Intel Xeon).", "rev-vdW-DF2 relaxation of a molecule in VASP, 2 runs (23 atoms): 206 to 257 s each on 16 vCPUs (Intel Xeon).", "rev-vdW-DF2 force constants of a molecule by finite differences in VASP, 2 runs (23 atoms): 999 to 1,232 s each on 16 vCPUs (AMD EPYC, Intel Xeon).", "single points on a molecule, up to r²SCAN+rVV10, in VASP (23 atoms): 285 s on 16 vCPUs (Intel Xeon).", "single points on a molecule, up to PBE0, in VASP (23 atoms): 101 s on 16 vCPUs (Intel Xeon)."]}